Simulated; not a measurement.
{"formula": "Ba6PtIn2", "space_group": "P2_1/c", "property": "orbital make-up of the electronic states", "method": {"name": "r²SCAN, with Löwdin's projections of the states", "program": "our DFT code", "known_error": "In our tests on 61 crystals, our DFT code and VASP agreed within 0.05 eV on a centre and 1 point on a share nine times in ten, but another choice of orbitals often changes a share by 10 to 60% of itself, and typically moves a centre by 0.1 eV, or by 0.3 for an early metal's d and 0.7 for a metal's p."}, "notes": ["Our DFT code projects the states on free atoms' orbitals, made orthogonal by Löwdin's method, and our own script averages over energy, so counts and shares are approximate.", "A shell's centre is the mean energy of the middle 80% of its filled states, over all its element's atoms, and its marks are the means around their 10% and 90% points. Its count includes its share of the bonds, so a formally empty shell has one too.", "Energies are from the Fermi level, and states are counted down to −12 eV, or −17 for Ba 5p, In 5s and In 5p. A shell may have gaps between its marks, so its centre is a mean and needn't be a level. Weight in a distant band can pull a mark far out, and the centre too.", "Densities of states are of both spins, and are converged to about 5%, except beside narrow peaks and in dips. Those at the Fermi level are averaged over about 0.1 eV, so beside a steep edge they take in its tail.", "The rest of the states lies in shells that aren't named, such as most elements' outer s, or in no orbital, as between the atoms. Most metals' empty p shells aren't projected on, so their neighbours' counts and shares take in part of that weight.", "The empty d shell of Ba is projected on for the shares, and not for the counts.", "The d shell of Ba is wide enough to take in part of the neighbours' states, so its weight at the Fermi level can be too high.", "These states are calculated without spin–orbit coupling, which would split Ba 5p, In 5p and Pt 5d.", "The remaining notes are on the crystal's structure and ground state.", "r²SCAN can give a metal moments that are too large, or that the real one lacks, and can choose the wrong order."], "structure": {"cell": {"a": 8.062, "b": 9.066, "c": 14.201, "beta": 124.18}, "sites": [["Ba", "4e", 0.1113, 0.1926, 0.4415], ["Ba", "4e", 0.2633, 0.6724, 0.4439], ["Ba", "4e", 0.3606, 0.029, 0.2504], ["Pt", "2a", 0, 0, 0], ["In", "4e", 0.2132, 0.1004, 0.7481]], "relaxed_in": "r²SCAN", "starting_structure": "a calculated one from the Alexandria database"}, "values": {"filled_shells": {"Ba 5p": {"electrons_per_atom": 6.0, "centre_eV": -14.42, "lower_mark_eV": -14.7, "upper_mark_eV": -14.2}, "Pt 5d": {"electrons_per_atom": 9.5, "centre_eV": -3.22, "lower_mark_eV": -3.3, "upper_mark_eV": -3.1}, "In 5s": {"electrons_per_atom": 1.7, "centre_eV": -4.89, "lower_mark_eV": -5.3, "upper_mark_eV": -3.7}, "In 5p": {"electrons_per_atom": 3.3, "centre_eV": -0.74, "lower_mark_eV": -2.6, "upper_mark_eV": -0.2}}, "states_at_the_fermi_level_per_eV_per_atom": 0.57, "mean_states_per_eV_per_atom_in_ranges_from_the_fermi_level": {"−1.5 to 0 eV": 0.83, "−0.3 to 0 eV": 0.71, "0 to 0.3 eV": 0.68, "0 to 1.5 eV": 1.27}, "shares_at_the_fermi_level_percent": {"Ba 5d": 49, "In 5p": 37, "Pt 5d": 1, "In 5s": 1, "the rest": 12}, "states_at_the_fermi_level_per_eV_per_atom_of_its_element": {"Ba 5d": 0.42, "Pt 5d": 0.043, "In 5s": 0.019, "In 5p": 0.95}}, "ground_state": {"method": "r²SCAN", "program": "our DFT code", "energy_above_hull_meV_per_atom": 31, "magnetic_order": "ferromagnetic"}, "notes_on_the_results": {"notes": ["Within 1.5 eV of the Fermi level the density of states, per eV and atom and averaged over about 0.1 eV, is highest (1.74) at +0.95 eV. Within 1.5 eV of the Fermi level it is lowest (0.43) at the lower end of that range."]}, "run_times": {"this_property": ["Our DFT code, r²SCAN single point with density of states, 2 runs (18 atoms, 60 k-points, 384-point k-mesh for the density of states, spin-polarised): 17 min each on 16 vCPUs.", "Of these, the runs added for the analysis of the shells (methods run: r²SCAN) used 4.6 vCPU-hours.", "Of these, the runs added for the analysis of the Fermi level (methods run: r²SCAN) used 4.4 vCPU-hours.", "A calculation may also rest on runs that weren't added for it."]}}